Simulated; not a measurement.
{"formula": "C8H10Ag2N6O4S", "space_group": "C2/c", "property": "band gap", "method": {"name": "HSE06, without phonons or spin–orbit coupling, but for the values that name the coupling", "program": "dft", "known_error": "In our tests on 80 compounds of Cu or Ag, HSE06 missed the measured gap by 0.35 eV on average, and was usually too narrow."}, "notes": ["Coordinates of k are in the reciprocal axes of the conventional cell."], "values": {"band_gap_eV": 3.57, "gap_type": "indirect", "valence_top_at": "Γ", "conduction_bottom_at": "zone-boundary point k = (0.5, 0.5, −0.5)", "least_direct_gap_eV": 3.6, "least_direct_gap_at": "Γ", "band_gap_with_spin_orbit_eV": 3.55}, "structure": {"cell": {"a": 13.582, "b": 8.248, "c": 11.159, "beta": 108.29}, "sites": [["Ag", "8f", 0.2429, 0.1961, 0.2944], ["C", "8f", 0.0682, 0.2938, 0.9642], ["C", "8f", 0.1124, 0.4128, 0.0523], ["C", "8f", 0.1132, 0.2692, 0.8705], ["C", "8f", 0.2292, 0.4751, 0.9492], ["O", "8f", 0.0432, 0.0399, 0.1704], ["O", "8f", 0.0833, 0.249, 0.3324], ["N", "8f", 0.1917, 0.4964, 0.5452], ["N", "8f", 0.1921, 0.0705, 0.5613], ["N", "8f", 0.1932, 0.3581, 0.8619], ["H", "8f", 0.0058, 0.2181, 0.9722], ["H", "8f", 0.084, 0.436, 0.1315], ["H", "8f", 0.087, 0.1732, 0.8012], ["H", "8f", 0.1446, 0.0178, 0.6055], ["H", "8f", 0.1529, 0.1324, 0.4807], ["S", "4e", 0, 0.1432, 0.25]], "relaxed_in": "r²SCAN+rVV10", "starting_structure": "a measured one from the Crystallography Open Database"}, "ground_state": {"method": "r²SCAN+rVV10", "program": "dft", "energy_above_hull_meV_per_atom": 191, "band_gap_eV": 2.37, "magnetic_order": "none"}, "notes_on_the_results": {"notes": ["The gap with spin–orbit coupling is HSE06's, less the 0.02 eV that the coupling takes from the gap in r²SCAN on this structure."]}, "run_times": {"this_property": ["HSE06 single point with band energies (62 atoms, 18 k-points, bands at 4 k-points): 46 s on 32 vCPUs (AMD EPYC).", "r²SCAN single point, 2 runs (62 atoms): 8 s (18 k-points) and 22 s (75 k-points) on 16 vCPUs (Intel Xeon).", "r²SCAN single point with band energies, 3 runs (62 atoms, 18 k-points): from 16 s (bands at 27 k-points) to 34 s (bands at 61 k-points) on 16 vCPUs (Intel Xeon), summing to 71 s.", "r²SCAN+SOC single point with band energies (62 atoms, 18 k-points, with a search for the band edges over many further k-points): 33 s on 16 vCPUs (Intel Xeon).", "Together these used 60 vCPU-minutes.", "Of these, the runs added for a study of the band edges with spin–orbit coupling (methods run: r²SCAN, r²SCAN+SOC) used 36 vCPU-minutes.", "A calculation may also rest on runs that weren't added for it."]}}